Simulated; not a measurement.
{"step": "Zr(MeCp)2* + H* → Zr(MeCp)* + MeCpH*", "abbreviations": {"MeCpH": "1-methylcyclopentadiene, C6H8", "MeCp": "methylcyclopentadienyl, C6H7"}, "face": "ZrSi₂(021)", "about": "Part of a network of reactions for the thermal atomic layer deposition of ZrSi2 on itself. The slab was cut from the crystal at rev-vdW-DF2's lattice (a = 3.698, b = 14.789, c = 3.674 Å), and is 8.9 Å thick, with its lowest 56% of atoms held and Si outermost. In rev-vdW-DF2 it had the lowest surface energy, by only 2.8%, of 36 endings of 9 low-index faces that aren't polar, each in its smallest cell, at chemical potentials midway between those of the film's equilibria with its two neighbouring solids. In rev-vdW-DF2's tests of this slab with Cl, CO and an adatom, a finer k-mesh than the energies' moved an energy of adsorption by up to 0.02 eV (1.3%), a wider cell (where the site was the same) by 0.03 eV (2.3%), and more held layers by 0.10 eV (7.1%), where the percentages are of those energies' mean size. By rev-vdW-DF2's static energies this ending would take up more Si even at the film's Si-poor limit, so a lone fragment here binds to a face that would probably be partly covered.", "method": "Plane-wave PAW DFT in our DFT code. rev-vdW-DF2 made the structures and vibrations, from starts that learned potentials proposed, and r²SCAN+rVV10, optB88-vdW and RPBE are single points on those structures. optB88-vdW is close kin to rev-vdW-DF2, so their agreement shows little, and RPBE has no dispersion, so it binds large fragments too weakly. A star marks what is adsorbed. Each fragment is alone in its cell on a clean face, where a film that grows is crowded and rough. Energies are electronic, with no zero-point energy unless they say so. The slab is Zr30Si60, with its lowest 50 atoms held, in a cell of 1.53 nm² by 27.5 Å, with a dipole correction. Its k-mesh is 2×2 shifted for structures and 2×2 shifted for energies, which are extrapolated from a Gaussian smearing of 0.2 eV. Each energy had a search for lower electronic states. rev-vdW-DF2's also tested for a magnet, and the other methods have spin only where it found one. Wavenumbers are with the slab held still, so by the reduced mass the stretch of a bond to one of its atoms is too low, by up to about half where that atom is much the lighter. Reactants and products are each at their lowest found, and apart, from runs that aren't among those timed here. Atoms count as bonded within 1.22 times the sum of their covalent radii plus 0.1 Å, and hollows of different stacking aren't told apart.", "search": "The learned potential PET-MAD began 64 scans, and refined the lowest. Another learned potential climbed from 32 copies of the lowest tops. DFT tried 1 of the lowest paths, and a lower one may exist. Moves between sites and conformers are taken to be faster than the step. One calculator jumped between all these structures, which is the likely cause of any warning on its trajectory's energy.", "known_errors": ["Against 15 barriers of small molecules on Ru, Rh, Ir and NiAl, derived from measurements (three are those of functionals that match molecular beams, one of them RPBE), the mean absolute error was 0.41 eV (46% of the mean size) in rev-vdW-DF2, 0.50 (55%) in r²SCAN+rVV10, 0.35 (39%) in optB88-vdW and 0.16 (18%) in RPBE. On average rev-vdW-DF2 put the 7 from the gas 0.56 eV (77%) too low, the 5 splittings on the surface 0.29 eV (31%) too low and the 3 recombinations 0.28 eV (22%) too high. In rev-vdW-DF2, 29 differences between them of over 0.2 eV (0.87 on average) were 58% off, and 86% had the right sign. So rev-vdW-DF2 missed our pass mark (0.2 eV and 25%, with differences under 50% off and 85% right in sign). RPBE met it. Trends between faces are barely tested. No measured case had a halogen, a precursor or a large ligand, or was on Mo or a silicide.", "In all 26 whole reactions that were checked against tabulated enthalpies (of metal halides, carbonyls and RuO₄), all four methods put the way from the gaseous precursor to the film too far uphill, by a mean 1.6 to 1.9 eV a molecule (47% to 57% of the mean size). Their spread doesn't show this error, and how it's shared among the steps is unknown.", "A random 162 steps were searched again on PET-MAD alone, about three times as hard and from another seed. In rev-vdW-DF2 its top was over 0.1 eV lower (about 14% of a typical barrier) in 24, and that much higher in 11. Only 10 of the lower ones were converged saddles that lead to the products, and those were at most 0.5 eV lower.", "As a test of the program alone, VASP made r²SCAN+rVV10 single points on the same structures for 1099 steps of smaller fragments without spin. Its barriers differed from our DFT code's by a mean 0.004 eV (0.6% of their mean size), and by at most 0.03."], "outcome": "The top is a saddle that was converged on DFT's forces, with a negative curvature along its mode. DFT relaxations from its two sides gave the structures before and after it. Those could stop at 0.05 eV/Å, so either may be a shelf and no true minimum. It's the highest point of a path of several stages, not all of which DFT followed.", "top_above_the_reactants_eV": {"rev-vdW-DF2": 2.19, "r²SCAN+rVV10": 2.3, "optB88-vdW": 2.17, "RPBE": 1.91, "range": "0.39 eV, 18% of their mean size (0.13 eV without RPBE)"}, "reaction_energy_eV": {"rev-vdW-DF2": -0.19, "r²SCAN+rVV10": -0.21, "optB88-vdW": -0.1, "RPBE": -0.01, "range": "0.20 eV, 157% of their mean size (0.11 eV without RPBE)", "signs": "too near zero to tell"}, "rates": {"about": "By transition-state theory, at kT/h over the highest in free energy of the top and the two sides, with no tunnelling, diffusion or count of equivalent paths. Where two fragments meet, a constant is per site, and is to be multiplied by both coverages. The adsorbate's atoms vibrate harmonically on a rigid slab, with imaginary modes and those under 50 cm⁻¹ raised to that, which understates the entropy of what is loosely bound.", "°C": [200, 300, 400], "forward": {"rev-vdW-DF2_zero_point_change_to_the_top_eV": -0.1, "rev-vdW-DF2_prefactor_over_the_top_at_300_°C_per_s": "1.5e+13", "log10_rate_constant_per_s": {"rev-vdW-DF2": [-9.2, -5.2, -2.4], "r²SCAN+rVV10": [-10.3, -6.2, -3.2], "optB88-vdW": [-8.9, -5.0, -2.3], "RPBE": [-6.2, -2.8, -0.4], "range": [4.1, 3.4, 2.8], "range_without_RPBE": [1.4, 1.2, 0.9]}}, "backward": {"rev-vdW-DF2_zero_point_change_to_the_top_eV": -0.18, "rev-vdW-DF2_prefactor_over_the_top_at_300_°C_per_s": "6.7e+13", "log10_rate_constant_per_s": {"rev-vdW-DF2": [-9.7, -5.5, -2.5], "r²SCAN+rVV10": [-11.1, -6.6, -3.5], "optB88-vdW": [-8.5, -4.5, -1.7], "RPBE": [-4.9, -1.5, 0.9], "range": [6.2, 5.1, 4.4], "range_without_RPBE": [2.6, 2.1, 1.8]}}}, "in_rev-vdW-DF2": {"apart": {"Zr(MeCp)2*": "Zr to 2 Si and 2 Zr", "H*": "H to 1 Si and 1 Zr", "Zr(MeCp)*": "Zr to 4 Si and 2 Zr", "MeCpH*": "C to 1 Si (×2)"}, "along_the_path": {"before": {"eV_against_the_top_on_the_structures_mesh": -1.95, "parting_Zr1–C26_Å": 2.53, "forming_C20–H28_Å": 2.48, "bonded": "Zr to 2 Si and 2 Zr; H to 1 Si and 1 Zr"}, "top": {"eV_against_the_top_on_the_structures_mesh": 0.0, "parting_Zr1–C26_Å": 2.58, "forming_C20–H28_Å": 1.4, "bonded": "Zr to 2 Si and 2 Zr; H to 1 Si"}, "after": {"eV_against_the_top_on_the_structures_mesh": -0.35, "parting_Zr1–C26_Å": 2.7, "forming_C20–H28_Å": 1.1, "bonded": "Zr to 2 Si and 2 Zr"}}, "at_the_top": {"bonds_to_the_slab_Å": {"Zr1–Si(s)": [2.65, 2.68], "Zr1–Zr(s)": [3.56, 3.71], "H28–Si(s)": [1.84]}, "own_bonds_Å": {"Zr1–C6": 2.58, "C2–C6": 1.5, "Zr1–C7": 2.54, "C6–C7": 1.42, "Zr1–C9": 2.5, "C7–C9": 1.42, "Zr1–C11": 2.49, "C9–C11": 1.42, "Zr1–C13": 2.51, "C6–C13": 1.42, "C11–C13": 1.42, "Zr1–C15": 2.8, "Zr1–H17": 2.27, "Zr1–C19": 2.61, "C15–C19": 1.49, "C19–C20": 1.46, "C20–C22": 1.45, "C22–C24": 1.38, "Zr1–C26": 2.58, "C19–C26": 1.42, "C24–C26": 1.44, "C20–H28": 1.4}, "bader_charge_e": 0.68, "bader_charges_e": {"Zr1": 1.61, "C2": 0.04, "C6": -0.11, "C7": -0.16, "C9": -0.16, "C11": -0.17, "C13": -0.17, "C15": -0.03, "C19": -0.16, "C20": -0.08, "C22": -0.04, "C24": -0.04, "C26": -0.21}, "work_function_eV": {"clean": 4.93, "with_it": 3.87}, "d_band_centre_of_the_bonded_atoms_when_clean_eV": 1.3, "largest_move_of_a_slab_atom_Å": 0.24, "wavenumbers_cm-1": "1030i 36 43 50 60 87 95 106 115 128 139 148 166 188 197 245 276 306 319 329 344 370 537 557 587 597 601 626 669 716 779 789 813 831 832 837 875 876 905 920 921 950 965 1004 1012 1017 1021 1028 1039 1055 1085 1171 1191 1211 1220 1233 1298 1346 1353 1368 1377 1381 1394 1397 1407 1433 1453 1465 1476 1480 2545 2940 2952 2989 3012 3015 3036 3085 3109 3110 3112 3129 3132 3177", "structure_Å": "Zr1 0.00 0.00 1.97; C2 2.44 -0.89 4.54; H3 3.33 -0.51 5.07; H4 2.78 -1.65 3.81; H5 1.81 -1.39 5.28; C6 1.74 0.25 3.86; C7 0.55 0.91 4.28; H8 -0.06 0.64 5.14; C9 0.32 2.02 3.41; H10 -0.49 2.74 3.48; C11 1.36 2.03 2.45; H12 1.49 2.77 1.66; C13 2.22 0.93 2.71; H14 3.12 0.68 2.15; C15 -2.48 -0.25 3.24; H16 -2.44 0.04 4.30; H17 -2.07 0.64 2.67; H18 -3.52 -0.27 2.90; C19 -1.82 -1.57 2.98; C20 -2.47 -2.70 2.35; H21 -3.57 -2.75 2.35; C22 -1.63 -3.86 2.58; H23 -1.84 -4.86 2.22; C24 -0.46 -3.44 3.17; H25 0.41 -4.05 3.40; C26 -0.57 -2.03 3.46; H27 0.05 -1.52 4.19; H28 -2.43 -2.65 0.95; Zr(s) 1.14 1.33 -1.30; Zr(s) -1.25 -1.34 -1.08; Si(s) -1.38 1.30 0.07; Si(s) 1.41 -1.21 0.08; Si(s) -3.06 -3.35 -0.63"}}, "notes": ["Whatever has over nine atoms other than H is in a wider cell than the rest. Each energy is taken against its own cell's clean slab."], "run_times": ["a search for a fragment's poses with the learned potential PET-MAD (117 atoms): 1,106 s on 16 vCPUs (AMD EPYC).", "a search for a step's saddles with the learned potential PET-MAD (118 atoms): 4,920 s on 16 vCPUs (AMD EPYC).", "rev-vdW-DF2 search for a saddle and its ends in our DFT code, with the learned potential PET-MAD choosing the steps, 2 runs (118 atoms): 1,135 to 16,171 s each on 16 vCPUs (AMD EPYC, Intel Xeon).", "rev-vdW-DF2 relaxation of a slab in our DFT code (90 atoms): 52 s on 16 vCPUs (AMD EPYC).", "rev-vdW-DF2 single point on a slab in our DFT code, with a search for lower electronic states, 3 runs (90 to 118 atoms): 38 to 383 s each on 16 vCPUs (AMD EPYC, Intel Xeon).", "r²SCAN+rVV10 single point on a slab in our DFT code, with a search for lower electronic states, 2 runs (90 to 118 atoms): 129 to 140 s each on 16 vCPUs (AMD EPYC).", "optB88-vdW single point on a slab in our DFT code, with a search for lower electronic states, 2 runs (90 to 118 atoms): 39 to 42 s each on 16 vCPUs (AMD EPYC, Intel Xeon).", "RPBE single point on a slab in our DFT code, with a search for lower electronic states, 2 runs (90 to 118 atoms): 35 to 39 s each on 16 vCPUs (AMD EPYC).", "searches for saddles and their ends with a learned potential, and not DFT (118 atoms): 26 s on one shared H100.", "rev-vdW-DF2 force constants of an adsorbate by finite differences in our DFT code, 5 runs (118 atoms): 621 to 1,261 s each on 16 vCPUs (AMD EPYC, Intel Xeon)."]}